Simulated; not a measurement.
{"formula": "V3O4F2", "space_group": "Pmn2_1", "property": "Bader charges", "method": {"name": "r²SCAN+U (U = 1 eV on V), with Bader's analysis of the density", "program": "our DFT code", "known_error": "In our tests on over 100 crystals, our DFT code's and VASP's mean charges of an element differed by 0.01 e in the median, and by about 0.3 e at most, in perchlorates, where our DFT code's match a calculation with all the electrons."}, "notes": ["Sites are numbered by element in the order of the structure's list, and are given only where an element's atoms differ by 0.05 e or more.", "A Bader charge is not an oxidation state: in a salt it's usually smaller, and in an alloy it also counts how the atoms share the space.", "Our own script averages the atoms' charges, and gives any maximum of the density on a bond between two like atoms of a non-metal or metalloid to those atoms.", "The remaining notes are on the crystal's structure and ground state.", "In our tests on oxides, the gap in r²SCAN with a U missed measured ones by 0.5 eV on average, and was about as often too wide as too narrow.", "r²SCAN+U can choose the wrong magnetic order, or give one to a crystal that really has none."], "structure": {"cell": {"a": 3.017, "b": 4.606, "c": 13.656}, "sites": [["V", "2a", 0, 0.1911, 0], ["V", "2a", 0, 0.2548, 0.3271], ["V", "2a", 0, 0.3034, 0.6513], ["O", "2a", 0, 0.5235, 0.0913], ["O", "2a", 0, 0.5521, 0.7566], ["O", "2a", 0, 0.9292, 0.8926], ["O", "2a", 0, 0.9911, 0.5653], ["F", "2a", 0, 0.5828, 0.4273], ["F", "2a", 0, 0.9253, 0.2254]], "relaxed_in": "r²SCAN+U (U = 1 eV on V)", "starting_structure": "a calculated one from the Materials Project"}, "values": {"mean_charges_e": {"V": 2.09, "O": -1.18, "F": -0.78}, "charges_of_unlike_sites_e": {"V1": 2.01, "V2": 2.06, "V3": 2.19}, "mean_basin_volumes_Å3": {"V": 7.6, "O": 12.3, "F": 11.5}}, "ground_state": {"method": "r²SCAN+U", "program": "our DFT code", "energy_above_hull_meV_per_atom": 16, "magnetic_order": "ferromagnetic"}, "notes_on_the_results": {"notes": ["The remaining notes are on the crystal's structure and ground state.", "Another structure of this formula, one from the Materials Project in space group Pmn2_1 too but with its atoms arranged differently, lies 15 meV per atom below the crystal."]}, "run_times": {"this_property": ["Our DFT code, r²SCAN+U single point with Bader charges (18 atoms, 192 k-points, spin-polarised): 55 s on 16 vCPUs (AMD EPYC)."]}}